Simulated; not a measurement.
{"formula": "Ca2(O2)Br3", "space_group": "C2/m", "property": "lattice thermal conductivity", "of": {"temperature_K": 300}, "method": {"name": "the phonons' Boltzmann equation with three-phonon, four-phonon and isotope scattering but none by spins, and wave-like tunnelling between branches, on forces from r²SCAN+rVV10", "program": "The DFT code, phono3py 4.13 and FourPhonon 1.3, with our own scripts for the force constants", "known_error": "In our tests near 300 K, some in PBEsol, crystals that were too anharmonic for this method or had imaginary modes came out at 0.3 to 4 times the measured value."}, "notes": ["The crystal is taken as perfectly ordered, and any mixing of its elements on one kind of site, as in a solid solution, would usually lower the conductivity, and greatly if their masses differ widely.", "The forces are those of the antiferromagnetic state that was calculated, at 0 K. Heat that the spins carry is left out, and so is their scattering of phonons. That scattering would lower the lattice's part, above all where the spins are disordered. In our test at 300 K, MnF₂, MnO and MnTe, and NiO and Fe₂O₃ with a U, came out at 0.7 to 1.4 times their measured conductivities, but Cr₂O₃ at 3.4 times.", "An element's sites are numbered in the order in which the structure lists them.", "Wavevectors q are in the reciprocal axes of the conventional cell.", "The remaining notes are on the crystal's structure and ground state.", "Where the moments lie on non-metals, the gap in r²SCAN+rVV10 can be far narrower than a hybrid functional's.", "r²SCAN+rVV10 can choose the wrong magnetic order, or give one to a crystal that really has none."], "caution": "Some of these results are doubtful; see the notes after them.", "values": {"conductivity_W_per_m_K": null}, "structure": {"cell": {"a": 12.901, "b": 4.291, "c": 5.929, "beta": 93.4}, "sites": [["Ca", "4i", 0.3739, 0, 0.7276], ["O", "4g", 0, 0.3437, 0], ["Br", "2c", 0, 0, 0.5], ["Br", "4i", 0.2758, 0, 0.2475]], "relaxed_in": "r²SCAN+rVV10", "starting_structure": "a calculated one from the Alexandria database"}, "ground_state": {"method": "r²SCAN+rVV10", "program": "dft", "energy_above_hull_meV_per_atom": 53, "magnetic_order": "antiferromagnetic"}, "notes_on_the_results": {"notes": ["The conductivity isn't settled, since the calculation gives its phonons a mean width of 20.4% of their frequencies, counting none as over 100%, which is too wide for the method, whose limit is 8%. That width may be the method's error, since the crystal has stiff bonds, with phonons up to 1157 cm⁻¹, and where such bonds swing, as in a molecular ion, this method can overstate four-phonon scattering. Without four-phonon scattering, whose calculated rates are unsure once they are so high, the mean width would be 4.7%. The fitted force constants give no imaginary phonon.", "The solution itself came to 0.94 W/(m K), as a mean over directions. That and the figures below may be far off, and count as no values. In our tests, crystals that were too anharmonic mostly came out at 0.4 to 0.9 times their measured conductivities, but CuI at 4 times. The force constants were fitted to the forces in 100 randomly displaced supercells, with Born charges found by perturbation theory with PBEsol, on the crystal as relaxed in that.", "By direction, the solution came to 0.86 W/(m K) along a, 1.18 along b and 0.77 along c, and its principal values are 0.63, 1.02 and 1.18. The lowest lies 37° from c.", "The heat capacity is 1.60 MJ/(m³ K). In displacements as large as classical thermal motion's, the cubic forces are 22% of the harmonic ones. The strongest bonds set that figure, which says little of a loosely held atom. Over all the modes, most of which carry little heat, the phonons' widths are on average 20.4% of their frequencies, and would be 4.7% without four-phonon scattering. Four-phonon collisions make 34% of the scattering of those that carry the heat.", "Half of the heat is carried by phonons below 42 cm⁻¹, and nine tenths below 192, in a spectrum that reaches 1157 and whose widest gap runs from 423 to 1155. Half is carried by free paths of over 4.7 nm, in modes that hold 1.2% of the heat capacity. Half is carried by phonons that are faster than 2.1 km/s, and half by those that live longer than 2.3 ps. These medians follow whichever modes still carry the heat, so more scattering can raise them.", "By frequency, in steps of 25 cm⁻¹ from zero, the shares of the heat are 29, 31, 13, 7, 4, 2, 2, 3 and 5%, with 4% above 225. By branch, counted from the lowest at each wavevector, the first 6 carry 19, 21, 31, 3, 3 and 2%, and the other 15 together 22%.", "These are the 8 modes with the largest shares of the heat on this mesh of 1,650 wavevectors, each with its number of equivalent wavevectors, its frequency, speed and lifetime, and their joint share: branch 3 at q = (0, 1/15, 0), ×2, 19 cm⁻¹, 3.6 km/s, 31 ps, 3.8%; branch 3 at q = (1/5, 0, 0), ×2, 21 cm⁻¹, 4.1 km/s, 24 ps, 3.7%; branch 3 at q = (0, 0, 1/11), ×2, 20 cm⁻¹, 4.3 km/s, 12 ps, 2.1%; branch 3 at q = (0, 1/15, 1/11), ×4, 28 cm⁻¹, 3.8 km/s, 8.7 ps, 2.1%; branch 1 at q = (1/5, 0, 0), ×2, 10 cm⁻¹, 3.0 km/s, 21 ps, 1.8%; branch 3 at q = (1/5, 1/15, 0), ×4, 28 cm⁻¹, 3.8 km/s, 7.2 ps, 1.6%; branch 3 at q = (1/5, 1/15, 1/11), ×4, 37 cm⁻¹, 3.9 km/s, 6.1 ps, 1.3%; branch 2 at q = (1/5, 1/15, 0), ×4, 16 cm⁻¹, 2.1 km/s, 17 ps, 1.3%. The modes nearest Γ also stand for the longer waves that the mesh misses, so their shares, and those of the lowest frequencies, depend on the mesh. The four-phonon rates are sampled at random, so the lifetime and share of a mode that is scattered mostly that way can be far off.", "It would be the same with one isotope of each element, and the same by relaxation times, which treat every collision as resisting the flow. Tunnelling between modes gives 36% of it, or 0.34 W/(m K), which is left out of the shares of the heat above. Our own correction for the longest sound waves, which phono3py's mesh samples poorly, gives 7% of the conductivity. In grains of 100 nm, whose walls scatter every phonon, it is 0.86 W/(m K), or 91% as much. That includes 0.34 W/(m K) of tunnelling, which was calculated again with the walls' scattering added to the modes' widths. Of the heat in those grains, tunnelling aside, half is carried below 46 cm⁻¹ and nine tenths below 200, and the lowest three branches carry 66%. With tunnelling, the conductivity within such a grain is 0.75 W/(m K) along a, 1.09 along b and 0.70 along c. Tunnelling isn't calculated again for the mean value with one isotope of each element, but is held at 0.34 W/(m K). No value is given without four-phonon scattering, since it came out over three times as high or unphysical, as can happen where a mode has almost no three-phonon decay on the mesh.", "By the fitted force constants, the lowest optical mode at Γ is 71 cm⁻¹, moving the atoms mostly along c, with 94% of its kinetic energy on Br (59% on Br1 and 35% on Br2); and the lowest mode of the waves that double the cell, at q = (0, 0, 1/2), is 33 cm⁻¹, moving the atoms mostly along a, with 78% of its kinetic energy on Br (47% on Br2 and 31% on Br1) and 22% on Ca. Under 40 cm⁻¹ the fit can be off by tens of cm⁻¹, and can hide a weak instability. A mode can be low because its atoms are heavy, so these shares needn't show which atom is held most loosely.", "At 300 K its phonons are strongly damped. Heat then also shifts their frequencies, which is left out, and can change the value by a third or more. The widths and the four-phonon share may be too high, and the conductivity too low, since the crystal has stiff bonds, with phonons up to 1157 cm⁻¹, and where such bonds swing, as in a molecular ion, this method can overstate four-phonon scattering.", "A separate calculation of its harmonic spectrum, by frozen waves, found no imaginary mode at its own wavevectors.", "The remaining notes are on the crystal's structure and ground state.", "The crystal's relaxation began in space group P-1 with 7 atoms in the primitive cell, and ended within 0.03 Å of the higher symmetry of space group C2/m."]}, "run_times": {"this_property": ["Drawing of randomly displaced supercells: 1 s on 4 vCPUs (AMD EPYC).", "r²SCAN+rVV10 single point, 104 runs (spin-polarised): from 12 s (56 atoms, 4 k-points) to 2.8 min (70 atoms, 2×2×2 k-mesh) on 16 vCPUs (Intel Xeon), summing to 64 min.", "PBEsol single point (14 atoms, 30 k-points, spin-polarised): 14 s on 4 vCPUs (Intel Xeon).", "PBEsol relaxation, 3 runs (14 atoms, spin-polarised): from 7 s (30 k-points, 2 steps) to 20 s (30 k-points, 14 steps) on 16 vCPUs (Intel Xeon), summing to 43 s.", "PBEsol single point with band energies, 2 runs (14 atoms, 120 k-points, spin-polarised): 16 s (bands at 53 k-points) and 38 s (bands at 126 k-points) on 16 vCPUs (Intel Xeon).", "PBEsol DFPT permittivity and Born charges with their ground state (14 atoms, 80 k-points, further k-points of its own for the field's response, spin-polarised): 50 s on 16 vCPUs (Intel Xeon).", "phono3py and FourPhonon, phonon Boltzmann transport with three-phonon scattering and randomly sampled four-phonon processes, after a fit of force constants to given forces (7 atoms, 1,650 three-phonon q-points): 5.3 min on 16 vCPUs (AMD EPYC).", "Together these used 19 vCPU-hours."]}}